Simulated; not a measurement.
{"formula": "Ga7AlO12", "space_group": "P-1", "property": "vacancy", "of": {"defect": "Al vacancy", "charge": 0}, "method": {"name": "r²SCAN supercell, relaxed in a fixed cell", "program": "dft", "known_error": "In 25 pure metals the vacancy's energy was 0.3 eV from the measured one on average and up to 1.1 eV off, and five vacancies other than O's in compounds with a gap were 0.2 to 1.1 eV too low; no alloy or metallic compound was checked, and of magnetic compounds only two oxides, whose O vacancies were 0.3 and 0.9 eV too high."}, "notes": ["It is in a supercell of 120 atoms that repeats every 9.7 Å.", "In the compound the chemical potential of Al is at most its element's, and wherever it is lower, the vacancy costs less by as much.", "Only the neutral defect was calculated, though in a crystal with a gap a charged one may cost less.", "The remaining notes are on the crystal's structure and ground state.", "The gap in r²SCAN is typically 20 to 30% too narrow, by our tests."], "caution": "Some of these results are doubtful; see the notes after them.", "values": {"formation_energy_with_its_atom_put_in_its_element_eV": 13.39, "the_same_with_no_atom_moved_eV": 14.66, "element_as": "fcc Al (space group Fm-3m)", "change_of_net_moment_muB": 3.0}, "structure": {"cell": {"a": 7.48, "b": 7.593, "c": 8.363, "alpha": 72.73, "beta": 75.3, "gamma": 67.4}, "sites": [["Ga", "2i", 0.0273, 0.291, 0.2881], ["Ga", "2i", 0.0935, 0.0899, 0.7048], ["Ga", "2i", 0.1635, 0.6586, 0.0444], ["Ga", "2i", 0.2259, 0.4576, 0.4614], ["Ga", "2i", 0.2768, 0.0415, 0.0368], ["Ga", "2i", 0.3427, 0.8434, 0.4545], ["Ga", "2i", 0.4102, 0.4113, 0.7969], ["Al", "2i", 0.4709, 0.21, 0.2102], ["O", "2i", 0.0376, 0.3103, 0.5267], ["O", "2i", 0.0516, 0.276, 0.0557], ["O", "2i", 0.1235, 0.8831, 0.618], ["O", "2i", 0.1249, 0.8677, 0.1315], ["O", "2i", 0.197, 0.4721, 0.6954], ["O", "2i", 0.2207, 0.4358, 0.2195], ["O", "2i", 0.2924, 0.0622, 0.2753], ["O", "2i", 0.3099, 0.0189, 0.8047], ["O", "2i", 0.3752, 0.6338, 0.3697], ["O", "2i", 0.3802, 0.6229, 0.878], ["O", "2i", 0.4496, 0.2231, 0.4359], ["O", "2i", 0.4619, 0.1936, 0.9779]], "relaxed_in": "r²SCAN", "starting_structure": "an ordered model of a disordered alloy, made by putting other elements into a structure from the Materials Project or the Crystallography Open Database and relaxing it with the learned potential PET-OMat"}, "ground_state": {"method": "r²SCAN", "program": "dft", "energy_above_hull_meV_per_atom": 2, "magnetic_order": "none"}, "notes_on_the_results": {"notes": ["Relaxing moves the nearest atoms: 6 O by 0.03 to 0.41 Å outwards. The distances that shorten by 0.4 Å or more, to under 3.6 Å, are 1 Ga–O from 3.32 to 2.91 Å and 2 O–O from 3.12 to 2.61 Å.", "The crystal's gap in r²SCAN is 3.23 eV, and the vacancy leaves 1.0 empty states in it, about 0.5 eV above the valence band, and 2.0 empty states in it, about 0.8 eV above the valence band. Its filled levels lie up to about 0.2 eV above the valence band.", "Many real oxides, nitrides and halides trap a hole on one or two anions beside a cation's vacancy, and a functional without exact exchange tends to spread it. So such a vacancy's empty levels may lie much deeper in the gap, and nothing here shows that it is a shallow acceptor.", "A learned potential (PET-OMat) gave DFT its first guess. It also pushed the atoms around this vacancy to look for other minima, and the lowest that it reached in that way led DFT to a higher form. From the undistorted crystal, DFT reached the same energy. Four further starting structures for DFT had a new bond between two of the vacancy's anions. Those gave no clearly lower form. Also relaxed: the same site from a pushed guess, 0.11 eV higher (its largest move is O's 1.26 Å, its shortest new contact is O–O at 1.41 Å and its highest filled level lies about 0.6 eV above the valence band); the same site from a starting structure with bonded anions, 1.30 eV higher (its largest move is O's 1.57 Å, its shortest new contact is O–O at 1.34 Å and its highest filled level lies about 0.7 eV above the valence band); the same site from a starting structure with bonded anions, 1.36 eV higher (its largest move is O's 1.57 Å, its shortest new contact is O–O at 1.34 Å and its highest filled level lies about 0.7 eV above the valence band); the same site from a starting structure with bonded anions, 1.61 eV higher."]}, "run_times": {"this_property": ["The learned potential PET-OMat, relaxations of a supercell with a vacancy (119 atoms, 1 defect position): 71 s on 16 vCPUs (Intel Xeon).", "r²SCAN relaxation in a fixed cell, 15 runs (6 k-points): from 51 s (120 atoms, 5 steps) to 4.6 min (119 atoms, spin-polarised, 13 steps) on 16 vCPUs (AMD EPYC), summing to 36 min.", "r²SCAN single point, 22 runs: from 8 s (40 atoms, 18 k-points) to 5.1 min (119 atoms, 18 k-points, spin-polarised) on 16 vCPUs (AMD EPYC), summing to 34 min.", "Together these used 19 vCPU-hours.", "Its runs, timed or not, include those on the perfect crystal, but not any shared ones behind its element's energy."]}}